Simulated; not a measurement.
{"material": "amorphous SiO₂/largely crystalline HfO₂ with an oxide layer of Mg", "family": "dipole layers between amorphous silica and largely crystalline hafnia", "design": {"dopant": "Mg", "codopant": null, "share": 50}, "added_cations_1e14_per_cm2": {"Mg": 7.26}, "method": "Learned potentials made this structure. NEP89 quenched the two films, and PET-MAD relaxed them, and then, with every mass set to 25 u, melted the middle of the stack at 5000 K, held it at 3200 K for 4.5 ps, cooled it to 1400 K in 9 ps and then to 100 K, and relaxed it. r²SCAN at 500 eV (PAW, Γ point, dipole correction) then relaxed it for up to 12 steps, towards 0.12 eV/Å. Atoms tagged 0 stayed where the potentials put them, and those tagged 2 moved as one body. A threshold shift is the vacuum step of a blank, which is the same stack with a layer of HfO₂, less this stack's.", "check_against_measurements": "This method missed its check: for six elements, differences between mean shifts were 0.32 V off, where 0.25 was allowed and predicting no change gives 0.44. That supports a large change's direction, and not its size. The other quantities are unchecked.", "limits": "There is no silicon channel, gate metal or fixed charge, and the layer was put at the interface by hand. The potentials have no explicit long-range electrostatics. PET-MAD's energies favour large dipoles more than r²SCAN's do, so it probably exaggerates differences between layers. The slab's free faces can set its gap.", "note": "This is one small glass. Its step scatters by about 0.8 V from glass to glass, so only the mean of many is a prediction. A state's shares are as the DFT code divides it among the atoms, and another division would give other shares.", "caution": "Some of these results are doubtful; see the notes after them.", "zero_of_the_shifts": "The blank only adds HfO₂ to HfO₂, which should shift nothing, yet its vacuum step lies 0.26 ± 0.05 V from that of the stack with no layer, for an unknown cause. So the zero of these shifts is unsure by about that much, and those from the blank were mostly more negative than the measured ones.", "threshold_shift_of_all_cells_V": {"mean": -0.404, "standard_error": 0.085, "cells": 128, "mean_from_the_stack_with_no_layer": -0.139}, "r2SCAN": {"vacuum_step_hafnia_less_silica_eV": -2.547, "slab_gap_eV": 3.067, "highest_filled_state_shares": {"O": 0.95, "Si": 0.03, "Hf": 0.0, "Mg": 0.02}, "lowest_empty_state_shares": {"O": 0.39, "Si": 0.0, "Hf": 0.61, "Mg": 0.0}, "threshold_shift_V": 0.652, "largest_force_left_eV_per_angstrom": 0.078, "dopants": {"Mg": {"effective_coordination_number": 4.26, "oxygen_bond_angstrom": 2.049, "share_of_its_oxygens_on_Si": 0.66, "share_of_its_oxygens_on_Hf": 0.41}}, "Si_O_Si_bridges": 41, "oxygens_on_one_Si": 15, "O_O_bonds": 0}, "structure_from_the_learned_potentials": {"cell_angstrom": [10.5, 10.5, 28.0], "elements": "O O O O Si Si O Si Si Si Si O O Si O O O O Si O O O Si O O O Si Si O Si Si Si Si O O O O Si O O O Si O Si O O O O Si O O O O O O Si Si O Si O O O O O Si O O O O Si O O Hf O O O O O O O O O O O O O O Hf O Hf O Hf O O Hf O O O O O Hf Hf O Hf O O O O O Hf O Hf Hf Hf O Hf O Hf O Hf O O O O O O Hf Hf Hf O Hf O O O Hf Hf Hf O O O O Hf Hf O O Mg Mg O O O O Mg Mg Mg Mg O O Mg Mg O", "tags": "1110011010111111010010010010010001010111011110111000001101001110101001011121111211222112221122121211212122222221122212121212111222121121211211121111111111111111", "positions_angstrom": [[3.722, 7.881, 10.547], [1.537, 7.483, 12.25], [3.754, 5.956, 12.222], [1.158, 9.436, 7.223], [10.282, 9.322, 8.029], [0.314, 4.787, 14.237], [2.072, 0.631, 13.127], [3.871, 9.848, 6.537], [2.081, 5.991, 12.29], [7.702, 5.45, 6.488], [4.069, 0.131, 9.401], [5.903, 7.662, 11.403], [0.876, 7.023, 9.41], [6.744, 7.395, 14.645], [3.695, 2.399, 11.846], [1.741, 5.0, 13.501], [6.388, 6.367, 6.289], [10.375, 9.702, 12.398], [8.786, 3.986, 8.881], [4.925, 8.612, 6.367], [10.216, 4.556, 9.327], [4.45, 1.598, 8.858], [5.206, 7.167, 7.05], [8.141, 9.818, 11.175], [5.641, 7.363, 8.615], [8.546, 9.056, 5.449], [8.753, 6.606, 12.5], [4.771, 2.083, 7.345], [7.656, 3.997, 5.754], [1.035, 5.482, 9.537], [1.164, 9.407, 5.611], [3.706, 4.853, 7.945], [9.131, 0.048, 5.852], [4.707, 4.77, 9.183], [3.899, 6.18, 7.01], [7.928, 3.554, 10.178], [9.299, 10.493, 7.481], [7.355, 4.062, 11.579], [6.069, 1.532, 13.156], [6.806, 6.066, 15.582], [9.624, 7.906, 7.568], [9.569, 9.157, 11.057], [8.007, 7.681, 13.598], [7.515, 2.033, 13.79], [5.738, 3.771, 11.71], [0.422, 7.996, 5.203], [2.925, 0.205, 10.569], [7.65, 5.612, 11.868], [5.234, 8.15, 9.976], [3.931, 3.467, 7.113], [6.352, 2.299, 7.213], [4.395, 0.877, 6.302], [0.125, 0.099, 5.145], [2.744, 9.601, 5.352], [9.744, 5.703, 13.384], [2.375, 1.325, 11.708], [9.46, 7.758, 5.933], [9.378, 7.522, 11.348], [7.792, 2.586, 6.559], [8.871, 6.288, 5.712], [6.519, 8.778, 15.461], [8.015, 3.196, 12.772], [1.744, 5.063, 10.996], [8.246, 1.367, 5.57], [5.011, 2.708, 12.757], [8.867, 2.793, 7.77], [1.048, 2.077, 11.302], [2.251, 5.004, 8.644], [7.91, 5.144, 8.094], [4.535, 7.451, 12.327], [3.472, 9.816, 8.125], [10.483, 9.428, 9.677], [1.877, 2.568, 17.702], [8.855, 5.948, 19.088], [1.511, 9.472, 22.852], [5.803, 6.07, 18.551], [1.936, 9.018, 15.363], [5.429, 6.894, 13.805], [3.231, 5.947, 19.079], [6.753, 5.974, 22.855], [5.862, 4.091, 16.98], [3.43, 6.12, 15.458], [1.825, 7.722, 21.035], [9.568, 9.477, 22.802], [9.565, 5.981, 22.81], [8.317, 7.821, 17.265], [8.372, 2.431, 19.172], [5.606, 0.724, 22.423], [4.355, 4.232, 20.842], [8.197, 5.978, 21.333], [5.76, 9.28, 18.656], [4.564, 7.635, 18.805], [4.355, 0.725, 20.837], [7.081, 4.226, 21.039], [4.984, 4.953, 15.363], [7.08, 0.726, 21.039], [1.006, 4.459, 17.996], [4.311, 5.984, 22.8], [10.441, 3.212, 14.292], [3.328, 4.074, 17.025], [5.609, 4.226, 22.427], [4.503, 0.689, 18.677], [7.079, 7.726, 21.041], [4.607, 4.273, 18.682], [1.828, 0.724, 21.035], [9.608, 0.726, 20.849], [9.567, 2.476, 22.804], [6.754, 9.476, 22.855], [1.826, 4.228, 21.029], [2.943, 9.474, 21.319], [4.312, 9.477, 22.792], [9.778, 0.829, 18.66], [2.045, 9.336, 17.289], [0.363, 0.724, 22.43], [9.607, 4.228, 20.85], [5.605, 7.725, 22.427], [3.223, 9.451, 19.199], [0.363, 4.225, 22.43], [8.619, 3.928, 17.147], [0.361, 7.723, 22.433], [8.452, 9.57, 19.162], [1.51, 5.971, 22.853], [0.384, 9.685, 18.428], [1.51, 2.478, 22.846], [5.673, 2.499, 18.941], [0.5, 2.371, 19.234], [7.036, 2.44, 17.414], [2.946, 5.976, 21.322], [8.195, 9.476, 21.331], [4.313, 2.477, 22.791], [9.744, 4.064, 18.794], [6.754, 2.476, 22.851], [3.606, 7.982, 17.094], [3.232, 2.506, 19.214], [8.198, 2.476, 21.329], [9.701, 7.893, 18.686], [2.944, 2.477, 21.317], [8.396, 0.757, 17.105], [5.852, 0.747, 17.119], [9.608, 7.723, 20.849], [2.944, 0.746, 17.335], [2.022, 5.894, 16.958], [7.191, 9.587, 17.29], [4.355, 7.724, 20.839], [4.662, 3.538, 14.084], [3.695, 8.064, 15.058], [0.092, 1.495, 12.926], [5.374, 9.776, 9.831], [7.402, 2.556, 15.3], [8.717, 0.942, 13.837], [0.965, 7.404, 17.782], [1.841, 8.309, 10.368], [1.724, 9.21, 13.357], [8.316, 9.706, 13.094], [7.527, 5.832, 17.418], [0.567, 5.473, 15.68], [3.748, 8.578, 13.177], [9.44, 2.379, 15.731], [3.861, 4.407, 10.797], [0.317, 1.601, 16.883]]}, "structure_after_r2SCAN": {"cell_angstrom": [10.5, 10.5, 28.0], "elements": "O O O O Si Si O Si Si Si Si O O Si O O O O Si O O O Si O O O Si Si O Si Si Si Si O O O O Si O O O Si O Si O O O O Si O O O O O O Si Si O Si O O O O O Si O O O O Si O O Hf O O O O O O O O O O O O O O Hf O Hf O Hf O O Hf O O O O O Hf Hf O Hf O O O O O Hf O Hf Hf Hf O Hf O Hf O Hf O O O O O O Hf Hf Hf O Hf O O O Hf Hf Hf O O O O Hf Hf O O Mg Mg O O O O Mg Mg Mg Mg O O Mg Mg O", "tags": "1110011010111111010010010010010001010111011110111000001101001110101001011121111211222112221122121211212122222221122212121212111222121121211211121111111111111111", "positions_angstrom": [[3.748, 7.872, 10.568], [1.556, 7.464, 12.249], [3.761, 5.934, 12.207], [1.158, 9.436, 7.223], [10.282, 9.322, 8.029], [0.322, 4.751, 14.208], [2.079, 0.612, 13.108], [3.871, 9.848, 6.537], [2.088, 5.968, 12.281], [7.702, 5.45, 6.488], [4.079, 0.128, 9.39], [5.924, 7.659, 11.402], [0.888, 7.02, 9.422], [6.75, 7.345, 14.623], [3.699, 2.37, 11.827], [1.757, 4.97, 13.492], [6.388, 6.367, 6.289], [10.386, 9.677, 12.392], [8.786, 3.986, 8.881], [4.925, 8.612, 6.367], [10.212, 4.555, 9.338], [4.45, 1.598, 8.858], [5.206, 7.167, 7.05], [8.146, 9.794, 11.188], [5.641, 7.363, 8.615], [8.546, 9.056, 5.449], [8.759, 6.568, 12.48], [4.771, 2.083, 7.345], [7.656, 3.997, 5.754], [1.034, 5.476, 9.536], [1.164, 9.407, 5.611], [3.706, 4.853, 7.945], [9.131, 0.048, 5.852], [4.714, 4.773, 9.178], [3.899, 6.18, 7.01], [7.942, 3.522, 10.176], [9.299, 10.493, 7.481], [7.357, 4.028, 11.566], [6.067, 1.486, 13.134], [6.821, 6.018, 15.565], [9.624, 7.906, 7.568], [9.572, 9.134, 11.051], [8.021, 7.627, 13.594], [7.508, 1.994, 13.771], [5.741, 3.733, 11.691], [0.422, 7.996, 5.203], [2.933, 0.182, 10.56], [7.645, 5.578, 11.861], [5.257, 8.15, 9.974], [3.931, 3.467, 7.113], [6.352, 2.299, 7.213], [4.395, 0.877, 6.302], [0.125, 0.099, 5.145], [2.744, 9.601, 5.352], [9.751, 5.658, 13.356], [2.377, 1.302, 11.686], [9.46, 7.758, 5.933], [9.385, 7.494, 11.344], [7.792, 2.586, 6.559], [8.871, 6.288, 5.712], [6.537, 8.727, 15.449], [8.01, 3.164, 12.767], [1.732, 5.043, 10.995], [8.246, 1.367, 5.57], [5.015, 2.666, 12.73], [8.867, 2.793, 7.77], [1.053, 2.052, 11.277], [2.251, 5.004, 8.644], [7.91, 5.144, 8.094], [4.527, 7.441, 12.283], [3.472, 9.816, 8.125], [10.483, 9.415, 9.679], [1.887, 2.506, 17.676], [8.869, 5.888, 19.07], [1.541, 9.411, 22.826], [5.813, 6.02, 18.525], [1.934, 8.969, 15.35], [5.433, 6.85, 13.792], [3.245, 5.89, 19.059], [6.784, 5.913, 22.829], [5.867, 4.043, 16.955], [3.446, 6.068, 15.451], [1.856, 7.661, 21.01], [9.599, 9.416, 22.777], [9.595, 5.92, 22.784], [8.346, 7.768, 17.242], [8.389, 2.372, 19.146], [5.636, 0.663, 22.398], [4.386, 4.17, 20.816], [8.228, 5.916, 21.307], [5.777, 9.212, 18.628], [4.57, 7.579, 18.779], [4.386, 0.663, 20.811], [7.111, 4.165, 21.013], [5.002, 4.912, 15.332], [7.11, 0.664, 21.013], [1.014, 4.402, 17.966], [4.342, 5.923, 22.774], [10.453, 3.178, 14.27], [3.328, 4.011, 16.997], [5.64, 4.165, 22.401], [4.517, 0.63, 18.649], [7.11, 7.665, 21.016], [4.61, 4.217, 18.646], [1.859, 0.663, 21.009], [9.638, 0.665, 20.823], [9.598, 2.414, 22.778], [6.785, 9.415, 22.829], [1.856, 4.167, 21.004], [2.974, 9.412, 21.293], [4.343, 9.416, 22.766], [9.788, 0.774, 18.626], [2.051, 9.28, 17.269], [0.393, 0.663, 22.404], [9.637, 4.167, 20.824], [5.635, 7.664, 22.402], [3.238, 9.387, 19.181], [0.394, 4.164, 22.405], [8.628, 3.871, 17.128], [0.391, 7.662, 22.408], [8.465, 9.518, 19.135], [1.54, 5.91, 22.827], [0.389, 9.629, 18.402], [1.54, 2.417, 22.82], [5.685, 2.447, 18.916], [0.522, 2.307, 19.209], [7.038, 2.388, 17.386], [2.976, 5.915, 21.296], [8.226, 9.415, 21.305], [4.343, 2.416, 22.765], [9.758, 4.006, 18.764], [6.784, 2.414, 22.825], [3.613, 7.933, 17.07], [3.244, 2.449, 19.187], [8.228, 2.414, 21.304], [9.718, 7.841, 18.661], [2.975, 2.416, 21.291], [8.401, 0.698, 17.072], [5.859, 0.689, 17.102], [9.638, 7.662, 20.823], [2.96, 0.681, 17.324], [2.019, 5.837, 16.925], [7.208, 9.531, 17.271], [4.385, 7.663, 20.813], [4.678, 3.495, 14.062], [3.707, 8.016, 15.036], [0.096, 1.458, 12.884], [5.382, 9.776, 9.829], [7.387, 2.516, 15.28], [8.719, 0.913, 13.835], [0.982, 7.349, 17.771], [1.862, 8.316, 10.347], [1.742, 9.189, 13.345], [8.338, 9.666, 13.101], [7.549, 5.783, 17.393], [0.56, 5.446, 15.653], [3.772, 8.562, 13.172], [9.444, 2.321, 15.692], [3.859, 4.386, 10.777], [0.317, 1.551, 16.86]]}, "notes_on_the_results": {"known_limit": "The melt's height was fixed by an assumed volume for each oxide, mostly near its crystal's, so the added thickness largely repeats that input, and says little about which volumes suit a glass. Also, the blank's own HfO₂ opens about two Si–O–Si bridges a cell, and leaves about four more oxygens on one Si, so a gain in bridges against the blank needn't mean that a layer makes any. "}, "run_times": ["melt and quench of 2 cells with the learned potential PET-MAD, 64 runs (160 atoms): 1,959 to 4,689 s each on 4 vCPUs (AMD EPYC, Intel Xeon).", "r²SCAN relaxation, 128 runs (160 atoms): 95 to 532 s each on 16 vCPUs (AMD EPYC, Intel Xeon).", "HSE06 single point, 4 runs (160 atoms): 400 to 609 s each on 16 vCPUs (AMD EPYC, Intel Xeon)."]}